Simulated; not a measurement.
{"formula": "Ba2MgWO6", "space_group": "Fm-3m", "property": "electric field gradients and quadrupole couplings", "method": {"name": "r²SCAN", "program": "dft", "known_error": "In our tests on 74 crystals, 83 quadrupole couplings of various elements lay typically 10% from the measured ones, and within 25% four times in five, though small ones can be far off."}, "notes": ["The gradients are for atoms at rest. Vzz is the tensor's principal value of largest size. A coupling is the size of eQVzz/h, for the isotope's tabulated quadrupole moment Q (Stone, IAEA, INDC(NDS)-0833, 2021).", "Spin–orbit coupling is left out, which can move the gradients at and beside W. In our tests it moved some heavy elements' by next to nothing, and Bi's in Bi₂Se₃ by over half.", "The remaining notes are on the crystal's structure and ground state.", "In a wide-gap oxide of Ti, V, Nb, Ta, Mo or W, the gap in r²SCAN is typically 0 to 15% below the measured edge of absorption, by our tests."], "values": {"sites": {"Ba": {"Vzz_1e21_V_per_m2": 0.0}, "Mg": {"Vzz_1e21_V_per_m2": 0.0}, "W": {"Vzz_1e21_V_per_m2": 0.0}, "O": {"Vzz_1e21_V_per_m2": 1.52, "asymmetry": 0.0, "Vzz_axis": "along ⟨100⟩ (along its bonds to Mg and W)", "isotope": "17O", "quadrupole_coupling_size_MHz": 0.943, "highest_NQR_line_MHz": 0.283}}}, "structure": {"cell": {"a": 8.113}, "sites": [["Ba", "8c", 0.25, 0.25, 0.25], ["Mg", "4a", 0, 0, 0], ["W", "4b", 0.5, 0.5, 0.5], ["O", "24e", 0.262, 0, 0]], "relaxed_in": "r²SCAN", "starting_structure": "a measured one from the Crystallography Open Database"}, "ground_state": {"method": "r²SCAN", "program": "dft", "energy_above_hull_meV_per_atom": 0, "magnetic_order": "none"}, "notes_on_the_results": {"notes": ["By Löwdin's projections, O's p orbital along the axis of Vzz holds 1.67 electrons, and the two across it 1.67 each on average. These counts move charge from anions to cations, so they compare only between sites with like neighbours, and to about 0.03 electron. So small an imbalance says little about the gradient."]}, "run_times": {"this_property": ["r²SCAN single point with electric field gradients (10 atoms, 7×7×7 k-mesh): 3 s on 4 vCPUs (AMD EPYC).", "r²SCAN single point (10 atoms, 7×7×7 k-mesh): 3 s on 4 vCPUs (AMD EPYC).", "Together these used 24 vCPU-seconds."]}}